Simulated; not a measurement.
{"formula": "BaIrZn2Ga", "space_group": "P4/mmm", "property": "electric field gradients and quadrupole couplings", "method": {"name": "r²SCAN", "program": "dft", "known_error": "In our tests on 74 crystals, 83 quadrupole couplings of various elements lay typically 10% from the measured ones, and within 25% four times in five, though small ones can be far off."}, "notes": ["Spin–orbit coupling is left out, which can move the gradients at and beside Ir. In our tests it moved some heavy elements' by next to nothing, and Bi's in Bi₂Se₃ by over half."], "caution": "Some of these results are doubtful; see the notes after them.", "values": {"sites": null}, "structure": {"cell": {"a": 4.909, "c": 4.767}, "sites": [["Ba", "1a", 0, 0, 0], ["Ir", "1d", 0.5, 0.5, 0.5], ["Zn", "2e", 0, 0.5, 0.5], ["Ga", "1c", 0.5, 0.5, 0]], "relaxed_in": "r²SCAN", "starting_structure": "a calculated one from the Open Quantum Materials Database"}, "ground_state": {"method": "r²SCAN", "program": "dft", "energy_above_hull_meV_per_atom": 0, "magnetic_order": "none"}, "notes_on_the_results": {"notes": ["The gradients are for atoms at rest. Vzz is the tensor's principal value of largest size, in 10²¹ V/m², and η its asymmetry. C_Q is the size of eQVzz/h, for ¹⁹¹Ir, which has spin 3/2 and Q = +816 mb (Stone, IAEA, INDC(NDS)-0833, 2021). None is given as a value, since a gradient at Ir didn't settle.", "The gradient at Ir didn't settle, since its Vzz of about +0.30 changes by 0.23 on a coarser mesh of k-points.", "Vzz at other sites: Ba −0.41, Zn −16.6, Ga −23.5.", "At another element's site that isn't called unsure, a coarser mesh of k-points may change the gradient by up to a quarter, or by 0.04 × 10²¹ V/m² where it is small."]}, "run_times": {"this_property": ["r²SCAN single point with electric field gradients, 2 runs (5 atoms, 800 eV cutoff): 74 s (1,600 k-points) and 1.7 min (3,528 k-points) on 4 vCPUs (AMD EPYC)."]}}